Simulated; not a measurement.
{"formula": "Rb2NaSc3F12", "space_group": "R-3m", "property": "relaxed structure and formation energy", "method": {"name": "r²SCAN", "program": "dft", "known_error": "On oxides and halides in our tests, it missed measured formation enthalpies by 0.07 eV per atom and volumes by 1% on average. Its competing phases and elements may have used any of our builds. Put on one zero, their energies agreed within 0.13 meV per atom in nine of ten, but about one magnetic run in fifty ended in another state."}, "notes": ["A learned potential took the relaxation's first steps, and DFT finished it. No distortion of lower symmetry was looked for, except any that an order of spins or orbitals brings, so the crystal may be unstable against one.", "The hull is built from a list of measured and predicted phases of these elements, in the same method. Most of those were relaxed by a learned potential and then loosely by DFT, which in a few left the potential's cell as it was.", "In our tests the cohesive energies of 22 transition metals missed by 0.4 eV per atom on average, and a compound carries its elements' errors in proportion.", "A label such as F1 counts that element's sites, in the structure's order.", "The formation energy is relative to bcc Rb, bcc Na, hcp Sc (ferromagnetic in r²SCAN, unlike the real metal; the moments lower that metal by about 40 meV per Sc atom) and F₂ molecules.", "Our list of phases has no other structure of this formula, so none was compared.", "The gap of a halide in r²SCAN is typically 25 to 35% too narrow, by our tests."], "structure": {"cell": {"a": 7.768, "c": 18.46}, "sites": [["Rb", "6c", 0, 0, 0.3545], ["Na", "3a", 0, 0, 0], ["Sc", "9d", 0.5, 0, 0.5], ["F", "18h", 0.1249, 0.8751, 0.1772], ["F", "18h", 0.1522, 0.8478, 0.9394]], "relaxed_in": "r²SCAN", "before_relaxation": {"source": "a calculated one from the Alexandria database", "space_group": "R-3m", "cell": {"a": 7.864, "c": 18.52}, "sites": [["Rb", "6c", 0, 0, 0.3606], ["Na", "3a", 0, 0, 0], ["Sc", "9d", 0.5, 0, 0.5], ["F", "18h", 0.1254, 0.8746, 0.1727], ["F", "18h", 0.1577, 0.8423, 0.9404]]}}, "values": {"formation_energy_eV_per_atom": -3.842, "energy_above_hull_meV_per_atom": 57, "cohesive_energy_eV_per_atom": 5.24, "band_gap_eV": 7.05, "gap_is_direct": false, "least_direct_gap_eV": 7.09, "density_g_per_cm3": 2.88, "volume_Å3_per_atom": 17.86, "magnetic_order": "none", "dimensions_of_bonding": 3, "is_polar": false, "nearest_neighbours_Å": {"Sc–F": 1.97, "Na–F": 2.33, "Rb–F": 2.87}, "neighbours": {"Rb": "3 F at 2.87 Å [RbF₃, with angles of 95°]", "Na": "6 F at 2.33 Å [NaF₆ octahedron, angles 81 to 99°]", "Sc": "6 F (2 at 1.97 and 4 at 2.03 Å) [ScF₆ octahedron]", "F1": "2 Sc at 2.03 Å (146° apart)", "F2": "1 Sc at 1.97 Å, 1 Na at 2.33 Å and 1 Rb at 2.87 Å"}, "shortest_distances_of_other_pairs_Å": {"Na–Sc": 3.81, "Sc–Sc": 3.88}, "lowest_mixture_of_other_formulas": [{"formula": "RbSc2F7", "space_group": "Cmmm", "share_of_atoms": 0.556, "formation_energy_eV_per_atom": -4.064, "structure_is_by_analogy": true}, {"formula": "Rb2NaScF6", "space_group": "Fm-3m", "share_of_atoms": 0.278, "formation_energy_eV_per_atom": -3.591, "structure_is_from": "the Materials Project"}, {"formula": "NaScF4", "space_group": "P3_1", "share_of_atoms": 0.167, "formation_energy_eV_per_atom": -3.865}], "energy_above_that_mixture_meV_per_atom": 57}, "notes_on_the_results": {"notes": ["Through its 6 F, Na shares corners with 6 Sc. Through its 6 F, Sc shares corners with 2 Na and 4 Sc (Sc–F–Sc 146°). That count leaves out Rb.", "No moments survive from a start with parallel spins.", "The band gap is indirect, from the zone-boundary point k = (0, 0.5, 1) to the zone-boundary point k = (0, 0, 1.5). The least direct gap lies at the zone-boundary point k = (0, 0, 1.5). Here k is in the reciprocal axes of the conventional cell."]}, "run_times": {"relaxation_and_ground_state": ["The learned potential PET-MAD, first guess at the structure, which DFT may not use (18 atoms): 10 s on 4 vCPUs (AMD EPYC).", "r²SCAN single point, 2 runs (18 atoms): 15 s (3×3×3 k-mesh, spin-polarised) and 15 s (5×5×5 k-mesh) on 4 vCPUs (Intel Xeon).", "r²SCAN relaxation (18 atoms, 3×3×3 k-mesh, 6 steps): 16 s on 4 vCPUs (Intel Xeon).", "r²SCAN single point with band energies (18 atoms, 3×3×3 k-mesh, bands at 51 k-points): 10 s on 16 vCPUs (Intel Xeon).", "r²SCAN single point with band energies (18 atoms, 3×3×3 k-mesh, bands at 29 k-points): 19 s on 4 vCPUs (Intel Xeon).", "Together these used 7.7 vCPU-minutes."]}}